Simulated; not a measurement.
{"formula": "TaRhGe", "space_group": "Pnma", "property": "surface energy and work function", "of": {"face": "(2 1 0)", "termination": "Ge, with Ta at 0.19 Å beneath it as cut"}, "method": {"name": "r²SCAN on a slab", "program": "dft", "known_error": "In our r²SCAN tests, work functions were 0.2 eV too low on average and up to 0.7 (37 faces of 16 crystals), and five elements' mean surface energies within 21% of measurement; compounds' are untested."}, "notes": ["The surface stress is rough: in our test on one face of a metal, it went from 0.8 to 1.9 N/m with the mesh and the thickness.", "The slab is bare and stoichiometric. A learned potential (PET-OMat) chose its cut and starting positions, from which r²SCAN relaxed it. A reconstruction may have been missed, and no other thickness was tried.", "The values leave out spin–orbit coupling.", "The remaining notes are on the crystal's structure and ground state.", "A real form can lie above another if it is made at high pressure or temperature. DFT can also misrank two forms, as r²SCAN puts rutile above anatase, and hcp Co above bcc."], "structure": {"cell": {"a": 6.432, "b": 3.827, "c": 7.426}, "sites": [["Ta", "4c", 0.0279, 0.25, 0.1777], ["Rh", "4c", 0.1436, 0.25, 0.5632], ["Ge", "4c", 0.26, 0.25, 0.8759]], "relaxed_in": "r²SCAN", "starting_structure": "a calculated one from the Materials Project", "slab": {"atoms": 60, "thickness_A": 12.3, "surface_cell": {"a": 7.43, "b": 10.0, "gamma": 90.0}}}, "values": {"surface_energy_J_per_m2": 1.99, "work_function_eV": 4.63, "tensile_surface_stress_averaged_over_directions_N_per_m": 2.5, "outer_atoms_move_out_from_slab_middle_A": {"Ge": 0.11}}, "ground_state": {"method": "r²SCAN", "program": "dft", "energy_above_hull_meV_per_atom": 27, "magnetic_order": "none"}, "notes_on_the_results": {"notes": ["The cut breaks 16.2 Ta–Rh (2.93 to 3.05 Å), 10.8 Rh–Ge (2.45 to 2.51 Å), 10.8 Ta–Ge (2.69 to 2.77 Å), 8.1 Ta–Ta (3.28 to 3.39 Å) and 2.7 Rh–Rh (2.82 Å) bonds per nm², for the two new faces together.", "The remaining notes are on the crystal's structure and ground state.", "The crystal lies 27 meV per atom above another structure of this formula, one built by analogy with a form of TaRhSn, in space group F-43m."]}, "run_times": {"this_property": ["The learned potential PET-OMat, first guess at the structure, which DFT may not use (12 atoms): 9 s on 4 vCPUs (Intel Xeon).", "The learned potential PET-OMat, screening and relaxations of candidate slabs, 3 runs (at most 112 atoms): from 47 s (1 face) to 4.8 min (13 faces) on 16 vCPUs, summing to 6.4 min.", "r²SCAN relaxation in a fixed cell (60 atoms, 20 k-points, cell with vacuum, 8 steps): 6 s on one H100 GPU.", "r²SCAN single point (60 atoms, 48 k-points, cell with vacuum): 5 s on one H100 GPU.", "r²SCAN single point (12 atoms, 1,296 k-points): 72 s on 4 vCPUs (AMD EPYC).", "r²SCAN relaxation in a fixed cell, 2 runs (24 atoms, cell with vacuum): 27 s (60 k-points, 5 steps) and 35 s (50 k-points, 8 steps) on 16 vCPUs (AMD EPYC).", "r²SCAN single point, 4 runs: from 14 s (12 atoms, 1,215 k-points) to 31 s (24 atoms, 135 k-points, cell with vacuum) on 16 vCPUs (AMD EPYC), summing to 89 s.", "Together these used 2.5 vCPU-hours and 12 s of an H100.", "These runs were for 3 cuts of its faces together."]}}